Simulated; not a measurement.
{"formula": "Ca3Al2Si3O12", "space_group": "Ia-3d", "property": "sound speeds, the Debye temperature, and rough estimates of the thermal conductivity", "method": {"name": "Christoffel's equation for sound, starting from the crystal as relaxed in SCAN", "program": "VASP 6.6.1", "run_in": "SCAN", "by_quantity": ["Debye temperature, longitudinal speed of sound, transverse speed of sound: SCAN, from the elastic constants"], "in_general": "The elastic constants, from strained cells in the ground state's own method, give the speeds and the Debye temperature. Cahill's model gives the conductivity of a glass, and Slack's formula a rough one for the crystal, with no scattering calculated and the anharmonicity guessed from Poisson's ratio. In our test on 51 measured crystals, with r²SCAN's elastic constants, Slack's was typically off by a factor of 2.6, either way. The ground state's own program gives the stresses. Our own scripts fit the elastic constants to them, and apply the published formulas."}, "values": {"longitudinal_sound_speed_of_a_polycrystal_in_km/s": 9.39, "shear_sound_speed_of_a_polycrystal_in_km/s": 5.49, "Debye_mean_of_the_sound_speeds_in_km/s": 6.08, "highest_sound_speed_in_any_direction_in_km/s": 9.57, "lowest_sound_speed_in_any_direction_in_km/s": 5.34, "acoustic_impedance_of_a_polycrystal_in_MRayl": 34.1, "Debye_temperature_from_the_elastic_constants_in_K": 832, "least_lattice_thermal_conductivity_at_300_K_by_Cahill's_model_in_W/(m_K)": 1.6, "lattice_thermal_conductivity_at_300_K_by_Slack's_formula_in_W/(m_K)": 7.7}, "structure": {"cell": {"a": 11.817}, "sites": [["Ca", "24c", 0.125, 0, 0.25], ["Al", "16a", 0, 0, 0], ["Si", "24d", 0.375, 0, 0.25], ["O", "96h", 0.0383, 0.0452, 0.6511]], "relaxed_in": "SCAN", "starting_structure": "a measured one from the Crystallography Open Database"}, "notes_on_the_results": {"notes": ["Sound, from the elastic constants by VASP's SCAN: in a polycrystal 9.39 km/s lengthwise and 5.49 in shear, from a bulk modulus of 174 GPa, a shear modulus of 109 GPa and a density of 3.63 g/cm³. Its acoustic impedance is 34.1 MRayl.", "The three waves' speeds in km/s are 9.57, 5.34 and 5.34 along a. Over all directions they range from 5.34 to 9.57.", "Debye temperature: 832 K, from a mean speed of 6.08 km/s, which is over the single crystal's directions and weights the slowest waves most.", "Cahill's model gives 1.60 W/(m K) at 300 K for the conductivity that its lattice would have as a glass, which is roughly the least that it could have.", "Slack's formula gives 7.7 W/(m K) at 300 K, for 80 atoms in the primitive cell and a Grüneisen parameter of 1.46, which is only guessed from Poisson's ratio, 0.24. No scattering of phonons was calculated."]}, "run_times": {"this_calculation": ["The learned potential PET-OMat, finite-difference Hessian to precondition DFT's relaxation, 2 runs (80 atoms): 19 s each on 4 vCPUs (AMD EPYC).", "VASP, SCAN relaxation in a fixed cell for the elastic constants, 2 runs (80 atoms, 3×3×3 k-mesh): 28 min (3 steps) and 34 min (4 steps) on 32 vCPUs (AMD EPYC).", "Together these used 33 vCPU-hours."]}}